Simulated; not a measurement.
{"formula": "V2CrGe", "space_group": "P4_2/mmc", "property": "magnetic moments under pressure", "method": {"name": "r²SCAN, from cells of slightly less and more volume with the shape and atoms relaxed, at 0 K", "program": "dft", "known_error": "In our tests of r²SCAN on three strongly magnetic metals, the net moment's fall with pressure was within 12% of the measured one in two of them, but three times too small in YFe₂, and in 29 crystals whose d ln m/d ln V was 1 or more, another meta-GGA found no magnetic order in half, and typically differed by a factor of two in the rest."}, "notes": ["The remaining notes are on the crystal's structure and ground state.", "r²SCAN puts the magnetic metals Cr, Fe and Co too low in energy beside many of their compounds, so one that has been made can seem unstable, most of all where that element is among its competing phases.", "r²SCAN can give a metal moments that are too large, or that the real one lacks, and can choose the wrong order."], "structure": {"cell": {"a": 4.698, "c": 4.699}, "sites": [["V", "4j", 0.247, 0, 0], ["Cr", "2f", 0.5, 0.5, 0.25], ["Ge", "2c", 0, 0.5, 0]], "relaxed_in": "r²SCAN", "starting_structure": "a calculated one from the Open Quantum Materials Database"}, "values": {"log_moment_slope_with_log_volume": 4.99, "hydrostatic_bulk_modulus_GPa": 158}, "ground_state": {"method": "r²SCAN", "program": "dft", "energy_above_hull_meV_per_atom": 19, "magnetic_order": "antiferromagnetic"}, "notes_on_the_results": {"notes": ["With 2% less and more volume (steps of 0.02 in ln V), and the shape and atoms relaxed, in the same magnetic order, the pressure changes by +3.28 and −3.02 GPa, which is a bulk modulus of 158 GPa. Each 1% of volume changes a by 0.35% and c by 0.30%.", "The integral of the spin density's size, which is 0.61 μB per atom, changes by −10.68% when squeezed and by +9.28% when stretched, so d ln m/d ln V is 4.99."]}, "run_times": {"this_property": ["r²SCAN relaxation in a fixed cell, 5 runs (16 atoms, 432 k-points, spin-polarised): from 32 s (1 step) to 48 s (3 steps) on 16 vCPUs (AMD EPYC), summing to 3.4 min."]}}